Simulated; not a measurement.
{"formula": "RbSbCl4", "space_group": "P2_1/c", "property": "Bader charges", "method": {"name": "r²SCAN+rVV10, with Bader's analysis of the density", "program": "our DFT code", "known_error": "In our tests on over 100 crystals, our DFT code's and VASP's mean charges of an element differed by 0.01 e in the median, and by about 0.3 e at most, in perchlorates, where our DFT code's match a calculation with all the electrons."}, "notes": ["Sites are numbered by element in the order of the structure's list, and are given only where an element's atoms differ by 0.05 e or more.", "A Bader charge is not an oxidation state: in a salt it's usually smaller, and in an alloy it also counts how the atoms share the space.", "Our own script averages the atoms' charges, and gives any maximum of the density on a bond between two like atoms of a non-metal or metalloid to those atoms.", "The values leave out spin–orbit coupling.", "The remaining notes are on the crystal's structure and ground state.", "The gap of a halide in r²SCAN+rVV10 is typically 25 to 35% too narrow, by our tests."], "caution": "The crystal's structure or ground state is in some doubt; see the notes after the results.", "values": {"mean_charges_e": {"Rb": 0.88, "Sb": 1.69, "Cl": -0.64}, "charges_of_unlike_sites_e": {"Cl1": -0.69, "Cl2": -0.61, "Cl3": -0.58, "Cl4": -0.68}, "mean_basin_volumes_Å3": {"Rb": 27.4, "Sb": 22.8, "Cl": 31.3}}, "structure": {"cell": {"a": 8.919, "b": 8.567, "c": 9.338, "beta": 99.96}, "sites": [["Rb", "4e", 0.1105, 0.2532, 0.5202], ["Sb", "4e", 0.3565, 0.6682, 0.2424], ["Cl", "4e", 0.0834, 0.5645, 0.2528], ["Cl", "4e", 0.2397, 0.5924, 0.6405], ["Cl", "4e", 0.318, 0.5644, 1.0004], ["Cl", "4e", 0.3888, 0.2007, 0.8123]], "relaxed_in": "r²SCAN+rVV10", "starting_structure": "a calculated one from the Alexandria database"}, "ground_state": {"method": "r²SCAN+rVV10", "program": "our DFT code", "energy_above_hull_meV_per_atom": 5, "magnetic_order": "none"}, "notes_on_the_results": {"notes": ["The remaining notes are on the crystal's structure and ground state.", "The crystal's relaxation moved far from the starting structure."]}, "run_times": {"this_property": ["Our DFT code, r²SCAN+rVV10 single point with Bader charges (24 atoms, 60 k-points): 32 s on 16 vCPUs (Intel Xeon)."]}}